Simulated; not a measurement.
{"formula": "Y2OS2", "space_group": "P2_1/c", "property": "point defect", "of": {"defect": "O on S's site", "site": ["S", "4e", 0.1801, 0.6335, 0.5758]}, "method": {"name": "HSE06 supercell at one k-point, with the atoms held where r²SCAN left them after a search in PBEsol, and corrected for its size", "program": "VASP 6.6.1, with our DFT code for the band gap and the permittivities, and pydefect 0.10.1 for the correction", "known_error": "This sort of defect wasn't checked systematically, but donors' levels deeper than 0.1 eV were 0.3 eV from measured ones on average, and anion vacancies' 0.5 eV; it binds localised holes less deeply than our study in r²SCAN, by up to 2 eV in the widest gaps."}, "notes": ["An electron that might trap itself beside it wasn't sought.", "The remaining notes are on the crystal's structure and ground state.", "The gap in r²SCAN is typically 20 to 30% too narrow, by our tests."], "caution": "Some of these results are doubtful; see the notes after them.", "structure": {"cell": {"a": 8.282, "b": 6.89, "c": 6.866, "beta": 99.48}, "sites": [["Y", "4e", 0.0757, 0.1444, 0.3217], ["Y", "4e", 0.3612, 0.5541, 0.2497], ["O", "4e", 0.1166, 0.0872, 0.6494], ["S", "4e", 0.1801, 0.6335, 0.5758], ["S", "4e", 0.4241, 0.2234, 0.4694]], "relaxed_in": "r²SCAN", "starting_structure": "a measured one from the Crystallography Open Database"}, "values": {"stable_charges": null, "transition_levels": null}, "ground_state": {"method": "r²SCAN", "program": "our DFT code", "energy_above_hull_meV_per_atom": 11, "magnetic_order": "none"}, "notes_on_the_results": {"notes": ["Charges from +2 to −2 were calculated, in a supercell of 60 atoms whose images lie 9.7 Å apart. There, at one mean-value k-point, away from Γ, VASP relaxed 17 defect structures with PBEsol, and then, with r²SCAN, the best at each charge that the defect held. A relaxation stops, often at its first step in the second functional, once it is predicted to gain under 4 meV more in the first or 8 meV in the second, and that gain is counted. One that runs out of steps may have up to 50 meV left. The size correction (after Kumagai and Oba) uses a static permittivity of 15.8 to 17.3 by axis. Of two sites it is on the one that is lowest at a charge of 0, by 0.08 eV in PBEsol. Its other charges were started only there, and on another site its levels may differ.", "VASP then ran HSE06 on two of the defect's structures and on the perfect cell, with the atoms held. Those are the states that were stable in r²SCAN or might become so, and the hybrid hasn't tested any other charge. The valence-band top is the perfect cell's highest level, moved by r²SCAN's step from its k-point to the true top, and the gap of 3.6 eV is HSE06's by our DFT code.", "Its levels in HSE06 aren't settled, since the study in r²SCAN, with self-interaction taken out, traps a hole on it, and the hybrid binds it less than that study does, and by under 0.6 eV if at all, on a structure from that study.", "Counting from the valence-band top, the study from r²SCAN's energies, in the same gap, has (+1/0) at 0.31 eV. That study's energy at a charge of +1 isn't plain r²SCAN's, whose self-interaction tends to spread a carrier. The trapped hole's energy is taken from its orbital, as calculated in the same structure without that carrier.", "These further numbers aren't settled. By HSE06's own states, at +1 and 0, (+1/0) lies 0.14 eV above the valence-band top."]}, "run_times": {"this_property": ["Our DFT code, r²SCAN single point (20 atoms, 24 k-points): 11 s on 4 vCPUs (AMD EPYC).", "Our DFT code, HSE06 single point with band energies (20 atoms, 24 k-points, bands at 1 k-point): 1.8 min on 16 vCPUs (AMD EPYC).", "Our DFT code, r²SCAN single point with band energies (20 atoms, 54 k-points, bands at 4 k-points): 18 s on 4 vCPUs (AMD EPYC).", "Our DFT code, r²SCAN DFPT Γ-point phonons, permittivity and Born charges with their ground state (20 atoms, 24 k-points, further k-points of its own for the field's response): 55 s on 16 vCPUs (AMD EPYC).", "pydefect, finite-size charge corrections, 22 runs: 2 to 7 s each on 4 vCPUs, summing to 75 s.", "Its runs, timed or not, include those on the perfect crystal, and the semilocal search for the defect's structures."]}}